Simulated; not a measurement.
{"formula": "Pa2O2Cl5", "space_group": "Cmmm", "property": "band gap", "method": {"name": "HSE06, without phonons or spin–orbit coupling", "program": "dft", "known_error": "We have no test on such magnets, and in our tests on four magnetic dioxides of actinides HSE06 missed the measured gap by 0.3 eV on average."}, "notes": ["Whether the gap is direct is judged in the zone of the magnetic cell, which is twice as large as the crystal's primitive cell and folds its bands.", "HSE06 with spin–orbit coupling isn't set up here for magnets.", "Spin–orbit coupling, which is left out, splits a partly filled f shell, and may change this gap markedly.", "The remaining notes are on the crystal's structure and ground state.", "Few compounds of Pa have been made, so a missing competing phase is likelier than usual.", "A partly filled 5f shell has several states in r²SCAN, and a calculation can end in one that is up to 0.1 eV per atom above the lowest, with another gap and another ranking of the magnetic orders.", "r²SCAN puts the filled 5f levels of protactinium too high and the empty ones too low, so the real gap may be much wider than r²SCAN's, as it was by 1.5 to 2 eV in our tests of three dioxides.", "r²SCAN+rVV10 can choose the wrong magnetic order, or give one to a crystal that really has none."], "caution": "Some of these results are doubtful; see the notes after them.", "structure": {"cell": {"a": 8.524, "b": 13.844, "c": 4.14}, "sites": [["Pa", "4i", 0, 0.1996, 0], ["O", "4j", 0, 0.1996, 0.5], ["Cl", "2a", 0, 0, 0], ["Cl", "8p", 0.1897, 0.3614, 0]], "relaxed_in": "r²SCAN+rVV10", "starting_structure": "a guess, made by putting other elements into another crystal's structure, and relaxing or resizing it with learned potentials"}, "values": {"band_gap_eV": 0.62, "gap_type": "indirect", "least_direct_gap_eV": 0.65, "band_gap_with_spin_orbit_eV": null, "sizes_of_the_largest_moments_within_atomic_spheres_μB": {"Pa": 0.72}}, "ground_state": {"method": "r²SCAN+rVV10", "program": "dft", "energy_above_hull_meV_per_atom": 17, "band_gap_eV": 0.11, "band_gap_with_spin_orbit_eV": 0.0, "magnetic_order": "antiferromagnetic"}, "notes_on_the_results": {"notes": ["HSE06's state is the lower of two that were found with the d or f orbitals filled differently, by 9 meV per atom.", "HSE06's run for the gap ends with other moments than the ground state's: the net moment per formula unit goes from 0.00 to 1.00 μB.", "The remaining notes are on the crystal's structure and ground state.", "The ground state's moments on protactinium are the spins alone, without the orbital moments that spin–orbit coupling brings. The real moments on protactinium, and their order, may be quite different, or they may vanish.", "In its magnetic order, a distortion shifts atoms by up to 0.01 Å, which is averaged out in the structure that is given."]}, "run_times": {"this_property": ["HSE06 single point with band energies, 3 runs (18 atoms, 16 k-points, spin-polarised): from 5.2 min (bands at 4 k-points) to 37 min (bands at 7 k-points) on 16 vCPUs, summing to 54 min.", "PBEsol+U single point, 2 runs (18 atoms, 6 k-points, spin-polarised): 30 to 35 s each on 4 vCPUs (Intel Xeon).", "PBEsol+U search for the lowest filling of the orbitals (18 atoms, 6 k-points, spin-polarised, light settings): 14 min on 4 vCPUs (Intel Xeon).", "Together these used 15 vCPU-hours."]}}